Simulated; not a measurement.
{"material": "amorphous SiO₂/largely crystalline HfO₂ with an oxide layer of 50% Ho and 50% Lu", "family": "dipole layers between amorphous silica and largely crystalline hafnia", "design": {"dopant": "Lu", "codopant": "Ho", "share": 50}, "added_cations_1e14_per_cm2": {"Ho": 3.63, "Lu": 3.63}, "method": "Learned potentials made this structure. NEP89 quenched the two films, and PET-MAD relaxed them, and then, with every mass set to 25 u, melted the middle of the stack at 5000 K, held it at 3200 K for 4.5 ps, cooled it to 1400 K in 9 ps and then to 100 K, and relaxed it. r²SCAN in our DFT code at 500 eV (PAW, Γ point, dipole correction) then relaxed it for up to 12 steps, towards 0.12 eV/Å. Atoms tagged 0 stayed where the potentials put them, and those tagged 2 moved as one body. The undoped stacks' and crystalline oxides' values were calculated beforehand in our DFT code, with the same PAW files. A threshold shift is the vacuum step of a blank, which is the same stack with a layer of HfO₂, less this stack's. The learned potential is poor for open 4f shells, so it melted Y in place of Ho, and only the DFT relaxation tells the two apart. There Ho is trivalent, with its 4f electrons held in the core, so their levels are left out of the gap.", "check_against_measurements": "This method missed its check: for six elements, differences between mean shifts were 0.32 V off, where 0.25 was allowed and predicting no change gives 0.44. That supports a large change's direction, and not its size. The other quantities are unchecked. No measured shift was compared for Ho. No measured shift was compared for Lu.", "limits": "There is no silicon channel, gate metal or fixed charge, and the layer was put at the interface by hand. The potentials have no explicit long-range electrostatics. PET-MAD's energies favour large dipoles more than r²SCAN's do, so it probably exaggerates differences between layers. The slab's free faces can set its gap. The melt's height is fixed by an assumed volume for each oxide, which the added thickness mostly repeats.", "note": "This is one small glass. Its step scatters from glass to glass by 0.6 to 1.2 V, depending on the layer, so only the mean of many is a prediction. A state's shares are as our DFT code divides it among the atoms, and another division would give other shares.", "caution": "Some of these results are doubtful; see the notes after them.", "zero_of_the_shifts": "The blank only adds HfO₂ to HfO₂, which should shift nothing, yet its vacuum step lies 0.26 ± 0.05 V from that of the stack with no layer, for an unknown cause. So the zero of these shifts is unsure by about that much, and those from the blank were mostly more negative than the measured ones. This layer's mean shift is negative from the blank and positive from the stack with no layer, so the calculation doesn't show which way it moves a threshold.", "threshold_shift_of_all_cells_V": {"mean": -0.219, "standard_error": 0.072, "cells": 128, "mean_from_the_stack_with_no_layer": 0.046}, "r2SCAN": {"vacuum_step_hafnia_less_silica_eV": -0.958, "slab_gap_eV": 4.117, "highest_filled_state_shares": {"Si": 0.0, "O": 0.94, "Hf": 0.02, "Lu": 0.03, "Ho": 0.0}, "lowest_empty_state_shares": {"Si": 0.0, "O": 0.42, "Hf": 0.57, "Lu": 0.0, "Ho": 0.0}, "threshold_shift_V": -0.46, "largest_force_left_eV_per_angstrom": 0.11, "dopants": {"Ho": {"effective_coordination_number": 5.64, "oxygen_bond_angstrom": 2.247, "share_of_its_oxygens_on_Si": 0.62, "share_of_its_oxygens_on_Hf": 0.48}, "Lu": {"effective_coordination_number": 5.06, "oxygen_bond_angstrom": 2.191, "share_of_its_oxygens_on_Si": 0.59, "share_of_its_oxygens_on_Hf": 0.55}}, "Si_O_Si_bridges": 39, "oxygens_on_one_Si": 18, "O_O_bonds": 0}, "structure_from_the_learned_potentials": {"cell_angstrom": [10.5, 10.5, 29.0], "elements": "Si O O Si Si Si Si O O Si Si O Si O O O O O O Si O O Si O O O O Si O Si O Si O O O O O O Si O O O Si O Si O Si Si O Si O Si Si O O Si O O O O O O O Si O Si O O O O O O O O O Hf Hf Hf O O O Hf O Hf O Hf O Hf Hf Hf O O O Hf O O Hf Hf O O Hf Hf O O O Hf O O Hf O O Hf O O O O O Hf Hf O O Hf O O Hf O O Hf Hf O O O O O O O O O O O Hf O O O O O O O O O O O Lu Ho Lu O Ho Lu O Ho Lu O O Ho", "tags": "00011000001101010111011001100101111101110100111110001101111001001010101012121222221222212211211211212121112211121121212211221222211121121121112211111111111111111111", "positions_angstrom": [[0.76, 0.581, 5.829], [4.452, 4.374, 7.995], [8.65, 3.185, 6.718], [4.188, 3.012, 11.671], [0.652, 9.245, 10.039], [4.683, 7.5, 6.528], [5.706, 1.906, 5.921], [0.191, 9.733, 6.535], [2.17, 0.05, 5.176], [8.631, 1.666, 6.129], [6.859, 6.823, 10.749], [5.916, 8.122, 10.767], [9.533, 9.768, 7.678], [2.49, 5.067, 19.788], [4.379, 6.017, 5.915], [8.769, 2.66, 15.703], [1.183, 1.844, 6.754], [1.721, 10.388, 10.618], [0.128, 8.537, 11.397], [7.402, 2.018, 15.075], [5.341, 3.475, 5.656], [7.283, 10.133, 11.713], [10.076, 3.375, 10.162], [3.704, 10.429, 7.431], [3.813, 7.754, 7.884], [3.244, 7.698, 10.722], [1.447, 8.292, 9.008], [9.352, 4.511, 7.322], [2.787, 3.875, 6.018], [0.336, 4.848, 12.666], [4.206, 8.718, 5.538], [9.9, 3.701, 15.148], [10.029, 9.984, 9.198], [0.327, 4.466, 11.109], [9.729, 5.202, 15.684], [8.811, 2.697, 10.815], [7.197, 1.58, 5.378], [8.328, 7.151, 11.382], [3.202, 4.431, 9.036], [6.05, 5.71, 11.624], [8.646, 0.603, 7.371], [0.708, 2.135, 10.023], [1.56, 3.396, 6.965], [2.054, 3.38, 8.51], [2.84, 7.447, 9.161], [3.662, 4.198, 10.577], [9.546, 7.655, 12.297], [2.166, 1.487, 10.302], [5.677, 10.321, 9.432], [7.62, 7.162, 7.677], [9.89, 1.242, 5.135], [4.726, 0.668, 8.461], [5.921, 9.717, 10.958], [2.837, 2.024, 11.71], [8.622, 8.436, 7.674], [2.304, 8.527, 14.84], [7.148, 6.625, 9.145], [3.506, 1.4, 9.363], [5.544, 2.33, 11.271], [9.582, 4.357, 8.918], [0.354, 4.46, 6.686], [2.589, 7.693, 13.461], [4.675, 0.869, 5.201], [4.265, 4.461, 6.37], [0.846, 3.024, 15.43], [3.661, 10.243, 5.806], [2.488, 5.87, 9.03], [8.454, 5.859, 7.093], [4.33, 3.92, 13.025], [5.608, 1.663, 7.538], [3.376, 2.283, 15.92], [6.298, 7.531, 6.79], [5.059, 5.255, 20.148], [6.602, 1.656, 23.862], [7.363, 6.63, 19.024], [5.164, 1.655, 22.336], [1.769, 2.256, 17.129], [10.42, 5.151, 22.332], [6.277, 10.404, 22.05], [9.047, 5.149, 23.8], [3.751, 6.911, 21.857], [10.414, 1.655, 22.334], [2.648, 2.046, 18.985], [5.162, 8.656, 22.342], [3.749, 10.408, 21.854], [7.75, 10.404, 23.434], [9.009, 3.395, 21.849], [3.83, 6.887, 19.594], [7.752, 6.903, 23.435], [7.753, 3.4, 23.432], [4.707, 0.142, 18.039], [4.863, 6.766, 17.824], [3.791, 8.66, 23.814], [1.12, 5.342, 18.345], [2.142, 7.261, 18.534], [9.002, 6.905, 21.85], [3.597, 0.088, 19.679], [9.288, 3.14, 19.568], [1.35, 8.656, 23.862], [10.095, 5.127, 20.088], [2.5, 6.905, 23.439], [9.113, 6.868, 19.68], [6.286, 3.403, 22.041], [0.084, 1.7, 20.281], [5.418, 9.366, 15.067], [3.809, 3.501, 19.728], [1.036, 3.403, 22.041], [6.608, 5.151, 23.862], [1.357, 8.968, 17.604], [3.327, 8.326, 16.107], [6.501, 5.582, 16.115], [2.502, 3.403, 23.436], [7.62, 3.755, 18.685], [1.868, 4.891, 13.161], [1.029, 6.905, 22.048], [4.467, 8.715, 20.136], [1.027, 10.406, 22.048], [9.897, 10.459, 19.585], [2.498, 10.406, 23.438], [9.043, 8.655, 23.805], [8.368, 1.228, 19.138], [7.221, 9.139, 14.191], [3.793, 1.656, 23.811], [3.758, 3.402, 21.853], [6.27, 5.216, 18.081], [6.278, 6.906, 22.051], [1.356, 5.152, 23.862], [10.414, 8.656, 22.334], [5.169, 5.152, 22.338], [9.94, 8.587, 20.272], [6.302, 1.632, 16.175], [10.034, 9.681, 17.78], [8.999, 10.406, 21.848], [7.588, 8.279, 15.953], [4.938, 1.696, 20.232], [6.603, 8.654, 23.865], [0.874, 8.241, 15.592], [4.726, 10.119, 11.942], [1.35, 1.658, 23.863], [10.154, 6.816, 17.916], [5.32, 7.38, 15.79], [1.703, 9.933, 19.384], [3.796, 5.154, 23.807], [9.043, 1.65, 23.807], [0.184, 3.416, 18.157], [6.389, 7.294, 13.872], [2.546, 10.043, 14.274], [2.009, 0.25, 16.881], [10.316, 6.364, 12.867], [6.949, 3.1, 13.932], [2.313, 4.495, 17.058], [9.863, 3.829, 13.489], [6.229, 5.129, 13.826], [3.612, 6.078, 12.304], [4.092, 0.264, 15.979], [9.11, 8.411, 13.652], [7.437, 1.802, 12.092], [9.439, 7.264, 15.823], [5.027, 3.564, 18.153], [2.938, 4.155, 14.965], [2.885, 9.478, 12.256], [4.322, 5.941, 14.621], [7.729, 0.691, 14.174], [6.345, 1.743, 18.346]]}, "structure_after_r2SCAN": {"cell_angstrom": [10.5, 10.5, 29.0], "elements": "Si O O Si Si Si Si O O Si Si O Si O O O O O O Si O O Si O O O O Si O Si O Si O O O O O O Si O O O Si O Si O Si Si O Si O Si Si O O Si O O O O O O O Si O Si O O O O O O O O O Hf Hf Hf O O O Hf O Hf O Hf O Hf Hf Hf O O O Hf O O Hf Hf O O Hf Hf O O O Hf O O Hf O O Hf O O O O O Hf Hf O O Hf O O Hf O O Hf Hf O O O O O O O O O O O Hf O O O O O O O O O O O Lu Ho Lu O Ho Lu O Ho Lu O O Ho", "tags": "00011000001101010111011001100101111101110100111110001101111001001010101012121222221222212211211211212121112211121121212211221222211121121121112211111111111111111111", "positions_angstrom": [[0.76, 0.581, 5.829], [4.452, 4.374, 7.995], [8.65, 3.185, 6.718], [4.257, 3.075, 11.6], [0.731, 9.292, 9.965], [4.683, 7.5, 6.528], [5.706, 1.906, 5.921], [0.191, 9.733, 6.535], [2.17, 0.05, 5.176], [8.631, 1.666, 6.129], [6.969, 6.896, 10.753], [5.935, 8.129, 10.839], [9.533, 9.768, 7.678], [2.902, 5.253, 19.642], [4.379, 6.017, 5.915], [9.05, 2.763, 15.61], [1.183, 1.844, 6.754], [1.806, 10.432, 10.496], [0.32, 8.585, 11.356], [7.72, 2.092, 14.941], [5.341, 3.475, 5.656], [7.294, 10.168, 11.695], [10.14, 3.392, 10.141], [3.704, 10.429, 7.431], [3.813, 7.754, 7.884], [3.26, 7.685, 10.668], [1.465, 8.311, 8.925], [9.352, 4.511, 7.322], [2.787, 3.875, 6.018], [0.558, 4.883, 12.55], [4.206, 8.718, 5.538], [10.198, 3.792, 15.064], [10.038, 9.989, 9.192], [0.518, 4.454, 11.005], [10.033, 5.3, 15.586], [8.883, 2.763, 10.845], [7.197, 1.58, 5.378], [8.453, 7.33, 11.287], [3.195, 4.458, 9.019], [6.238, 5.734, 11.615], [8.646, 0.603, 7.371], [0.711, 2.109, 9.971], [1.56, 3.396, 6.965], [2.054, 3.38, 8.51], [2.825, 7.433, 9.127], [3.733, 4.291, 10.541], [9.718, 7.696, 12.21], [2.206, 1.545, 10.247], [5.694, 10.289, 9.392], [7.62, 7.162, 7.677], [9.89, 1.242, 5.135], [4.726, 0.668, 8.461], [5.933, 9.738, 10.939], [2.869, 2.126, 11.638], [8.622, 8.436, 7.674], [2.597, 8.613, 14.793], [7.165, 6.67, 9.15], [3.551, 1.462, 9.322], [5.585, 2.357, 11.162], [9.582, 4.357, 8.918], [0.354, 4.46, 6.686], [2.832, 7.738, 13.43], [4.675, 0.869, 5.201], [4.265, 4.461, 6.37], [1.155, 3.141, 15.349], [3.661, 10.243, 5.806], [2.441, 5.872, 8.953], [8.454, 5.859, 7.093], [4.492, 3.959, 12.95], [5.608, 1.663, 7.538], [3.694, 2.433, 15.787], [6.298, 7.531, 6.79], [5.482, 5.461, 19.979], [7.031, 1.881, 23.696], [7.788, 6.847, 18.851], [5.593, 1.88, 22.17], [2.122, 2.393, 17.031], [10.849, 5.375, 22.166], [6.705, 10.629, 21.883], [9.476, 5.374, 23.634], [4.18, 7.135, 21.691], [10.843, 1.879, 22.167], [3.052, 2.236, 18.857], [5.591, 8.881, 22.176], [4.178, 10.633, 21.688], [8.178, 10.628, 23.268], [9.438, 3.62, 21.683], [4.233, 7.1, 19.447], [8.181, 7.128, 23.268], [8.182, 3.625, 23.266], [5.088, 0.336, 17.88], [5.254, 6.96, 17.689], [4.22, 8.885, 23.648], [1.526, 5.542, 18.217], [2.528, 7.446, 18.429], [9.431, 7.13, 21.684], [4.01, 0.281, 19.525], [9.661, 3.372, 19.43], [1.779, 8.88, 23.695], [10.505, 5.35, 19.934], [2.928, 7.13, 23.273], [9.521, 7.089, 19.531], [6.714, 3.628, 21.875], [0.467, 1.91, 20.104], [5.701, 9.484, 14.88], [4.221, 3.699, 19.566], [1.465, 3.627, 21.875], [7.037, 5.376, 23.696], [1.647, 9.145, 17.55], [3.664, 8.444, 16.013], [6.857, 5.727, 15.979], [2.93, 3.627, 23.269], [8.015, 3.963, 18.505], [2.083, 5.02, 13.043], [1.458, 7.129, 21.882], [4.913, 8.918, 19.98], [1.456, 10.631, 21.882], [10.172, 10.704, 19.48], [2.926, 10.631, 23.272], [9.472, 8.88, 23.638], [8.673, 1.478, 19.068], [7.506, 9.249, 14.059], [4.221, 1.88, 23.644], [4.187, 3.626, 21.687], [6.668, 5.414, 17.954], [6.706, 7.13, 21.885], [1.785, 5.377, 23.695], [10.842, 8.88, 22.168], [5.598, 5.377, 22.171], [10.37, 8.801, 20.101], [6.614, 1.685, 16.025], [10.358, 9.957, 17.68], [9.428, 10.63, 21.681], [7.866, 8.431, 15.846], [5.368, 1.913, 20.061], [7.032, 8.879, 23.698], [1.173, 8.349, 15.544], [4.708, 10.196, 11.844], [1.779, 1.883, 23.697], [10.562, 7.055, 17.775], [5.628, 7.523, 15.66], [2.15, 10.091, 19.267], [4.225, 5.378, 23.64], [9.472, 1.874, 23.641], [0.568, 3.612, 18.038], [6.711, 7.377, 13.768], [2.797, 10.122, 14.2], [2.351, 0.398, 16.782], [10.415, 6.354, 12.716], [7.189, 3.157, 13.816], [2.679, 4.679, 16.92], [10.146, 3.856, 13.414], [6.498, 5.207, 13.787], [3.866, 6.162, 12.248], [4.412, 0.406, 15.837], [9.388, 8.471, 13.578], [7.467, 1.848, 12.0], [9.717, 7.371, 15.711], [5.425, 3.76, 17.984], [3.179, 4.277, 14.841], [2.887, 9.499, 12.178], [4.607, 6.024, 14.511], [8.062, 0.788, 14.017], [6.707, 1.95, 18.17]]}, "notes_on_the_results": {"known_limit": "Where our DFT code holds a lanthanide's 4f shell in the core, it uses pslibrary's PAW files with an added f projector. That projector was set by agreement with VASP, so a repeat in VASP isn't wholly independent. "}, "run_times": ["melt and quench of 2 cells with the learned potential PET-MAD, 64 runs (164 atoms): 3,390 to 8,119 s each on 4 vCPUs (AMD EPYC).", "r²SCAN relaxation in our DFT code, 128 runs (164 atoms): 139 to 1,400 s each on 16 vCPUs (AMD EPYC, Intel Xeon).", "HSE06 single point in our DFT code, 4 runs (164 atoms): 642 to 1,086 s each on 16 vCPUs (AMD EPYC, Intel Xeon)."]}